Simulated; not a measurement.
{"formula": "Y5BiS4", "space_group": "C2/m", "property": "band gap", "method": {"name": "HSE06, without phonons or spin–orbit coupling, but for the values that name the coupling", "program": "dft", "known_error": "In our tests HSE06 closed several narrow gaps, of up to 0.3 eV, and an optical one of 0.75 eV. A zero can also be false where the real crystal has a lower symmetry."}, "notes": ["The calculation keeps the crystal's symmetry, so it could miss a gap that needs orbitals or charges to order, or atoms to pair."], "values": {"band_gap_eV": 0.0, "band_gap_with_spin_orbit_eV": 0.0}, "structure": {"cell": {"a": 13.299, "b": 4.019, "c": 9.903, "beta": 119.24}, "sites": [["Y", "2a", 0, 0, 0], ["Y", "4i", 0.2093, 0, 0.8193], ["Y", "4i", 0.3913, 0, 0.6191], ["Bi", "2c", 0, 0, 0.5], ["S", "4i", 0.2044, 0, 0.2921], ["S", "4i", 0.4056, 0, 0.1023]], "relaxed_in": "r²SCAN", "starting_structure": "a calculated one from the Alexandria database"}, "ground_state": {"method": "r²SCAN", "program": "dft", "energy_above_hull_meV_per_atom": 68, "band_gap_eV": 0.0, "band_gap_with_spin_orbit_eV": 0.0, "magnetic_order": "none"}, "notes_on_the_results": {"notes": ["When HSE06 is made self-consistent with spin–orbit coupling, there is still no gap."]}, "run_times": {"this_property": ["HSE06 single point with band energies (10 atoms, 81 k-points, bands at 11 k-points): 27 s on 16 vCPUs (AMD EPYC).", "r²SCAN+SOC single point with band energies (10 atoms, 120 k-points, with a search for the band edges over many further k-points): 29 s on 16 vCPUs (AMD EPYC).", "HSE06+SOC single point with band energies (10 atoms, 81 k-points, bands at 4 k-points): 1.9 min on 32 vCPUs (AMD EPYC).", "Together these used 74 vCPU-minutes."]}}